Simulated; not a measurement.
{"step": "OH* → H* + O*", "face": "tetragonal WSi₂(112)", "about": "Part of a network of reactions for the thermal atomic layer deposition of WSi2 on itself. The slab was cut from the crystal at rev-vdW-DF2's lattice (a = 3.226, c = 7.858 Å), and is 8.4 Å thick, with its lowest 57% of atoms held and Si outermost. In rev-vdW-DF2 it had the lowest surface energy of 19 endings of 9 low-index faces that aren't polar, each in its smallest cell, at chemical potentials midway between those of the film's equilibria with its two neighbouring solids. In rev-vdW-DF2's tests of this slab with Cl, CO and an adatom, a finer k-mesh than the energies' moved an energy of adsorption by up to 0.005 eV (0.3%), a wider cell (where the site was the same) by 0.04 eV (2.4%), and more held layers by 0.09 eV (5.5%), where the percentages are of those energies' mean size. Its outer atoms shift off their symmetric places, in patterns that lie within 0.02 eV a cell of one another. The film is taken to be this form of the crystal, though it may grow in another, or be amorphous.", "method": "Plane-wave PAW DFT in our DFT code. rev-vdW-DF2 made the structures and vibrations, from starts that learned potentials proposed, and r²SCAN+rVV10, optB88-vdW and RPBE are single points on those structures. optB88-vdW is close kin to rev-vdW-DF2, so their agreement shows little, and RPBE has no dispersion, so it binds large fragments too weakly. A star marks what is adsorbed. Each fragment is alone in its cell on a clean face, where a film that grows is crowded and rough. Energies are electronic, with no zero-point energy unless they say so. The slab is W24Si60, with its lowest 48 atoms held, in a cell of 1.24 nm² by 25 Å, with a dipole correction. Its k-mesh is 2×2 shifted for structures and 3×3 for energies, which are extrapolated from a Gaussian smearing of 0.2 eV. Each energy had a search for lower electronic states. rev-vdW-DF2's also tested for a magnet, and the other methods have spin only where it found one. Wavenumbers are with the slab held still, so by the reduced mass the stretch of a bond to one of its atoms is too low, by up to about half where that atom is much the lighter. Reactants and products are each at their lowest found, and apart, from runs that aren't among those timed here. Atoms count as bonded within 1.22 times the sum of their covalent radii plus 0.1 Å, and hollows of different stacking aren't told apart.", "search": "The learned potential PET-MAD began 18 scans and 40 guesses with the bonds half made, and refined the lowest, which it also tried at 24 other places. Another learned potential climbed from 32 copies of the lowest tops. DFT tried 2 of the lowest paths, and a lower one may exist. Moves between sites and conformers are taken to be faster than the step. One calculator jumped between all these structures, which is the likely cause of any warning on its trajectory's energy.", "known_errors": ["Against 15 barriers of small molecules on Ru, Rh, Ir and NiAl, derived from measurements (three are those of functionals that match molecular beams, one of them RPBE), the mean absolute error was 0.41 eV (46% of the mean size) in rev-vdW-DF2, 0.50 (55%) in r²SCAN+rVV10, 0.35 (39%) in optB88-vdW and 0.16 (18%) in RPBE. On average rev-vdW-DF2 put the 7 from the gas 0.56 eV (77%) too low, the 5 splittings on the surface 0.29 eV (31%) too low and the 3 recombinations 0.28 eV (22%) too high. In rev-vdW-DF2, 29 differences between them of over 0.2 eV (0.87 on average) were 58% off, and 86% had the right sign. So rev-vdW-DF2 missed our pass mark (0.2 eV and 25%, with differences under 50% off and 85% right in sign). RPBE met it. Trends between faces are barely tested. No measured case had a halogen, a precursor or a large ligand, or was on Mo or a silicide.", "A random 162 steps were searched again on PET-MAD alone, about three times as hard and from another seed. In rev-vdW-DF2 its top was over 0.1 eV lower (about 14% of a typical barrier) in 24, and that much higher in 11. Only 10 of the lower ones were converged saddles that lead to the products, and those were at most 0.5 eV lower.", "As a test of the program alone, VASP made r²SCAN+rVV10 single points on the same structures for 1099 steps of smaller fragments without spin. Its barriers differed from our DFT code's by a mean 0.004 eV (0.6% of their mean size), and by at most 0.03."], "outcome": "The top is a saddle that was converged on DFT's forces, with a negative curvature along its mode. DFT relaxations from its two sides gave the structures before and after it. Those could stop at 0.05 eV/Å, so either may be a shelf and no true minimum.", "top_above_the_reactants_eV": {"rev-vdW-DF2": 1.43, "r²SCAN+rVV10": 1.56, "optB88-vdW": 1.44, "RPBE": 1.67, "range": "0.24 eV, 16% of their mean size (0.13 eV without RPBE)"}, "reaction_energy_eV": {"rev-vdW-DF2": -0.13, "r²SCAN+rVV10": -0.21, "optB88-vdW": -0.19, "RPBE": 0.07, "range": "0.28 eV, 187% of their mean size (0.08 eV without RPBE)", "signs": "differ, but only by RPBE's"}, "rates": {"about": "By transition-state theory, at kT/h over the highest in free energy of the top and the two sides, with no tunnelling, diffusion or count of equivalent paths. Where two fragments meet, a constant is per site, and is to be multiplied by both coverages. The adsorbate's atoms vibrate harmonically on a rigid slab, with imaginary modes and those under 50 cm⁻¹ raised to that, which understates the entropy of what is loosely bound.", "°C": [200, 300, 400], "forward": {"rev-vdW-DF2_zero_point_change_to_the_top_eV": -0.16, "rev-vdW-DF2_prefactor_over_the_top_at_300_°C_per_s": "2.3e+12", "log10_rate_constant_per_s": {"rev-vdW-DF2": [-1.1, 1.2, 2.9], "r²SCAN+rVV10": [-2.5, 0.1, 1.9], "optB88-vdW": [-1.2, 1.2, 2.8], "RPBE": [-3.7, -0.9, 1.1], "range": [2.6, 2.1, 1.8], "range_without_RPBE": [1.4, 1.1, 1.0]}}, "backward": {"rev-vdW-DF2_zero_point_change_to_the_top_eV": -0.08, "rev-vdW-DF2_prefactor_over_the_top_at_300_°C_per_s": "8.5e+12", "log10_rate_constant_per_s": {"rev-vdW-DF2": [-2.8, 0.0, 1.9], "r²SCAN+rVV10": [-5.1, -1.9, 0.3], "optB88-vdW": [-3.6, -0.7, 1.4], "RPBE": [-3.4, -0.5, 1.6], "range": [2.3, 1.9, 1.6], "range_without_RPBE": [2.3, 1.9, 1.6]}}}, "in_rev-vdW-DF2": {"apart": {"OH*": "O to 1 Si", "H*": "H to 1 Si", "O*": "O to 2 Si"}, "along_the_path": {"before": {"eV_against_the_top_on_the_structures_mesh": -0.61, "parting_O1–H2_Å": 0.99, "bonded": "O to 2 Si"}, "top": {"eV_against_the_top_on_the_structures_mesh": 0.0, "parting_O1–H2_Å": 1.28, "bonded": "O to 2 Si; H to 1 Si"}, "after": {"eV_against_the_top_on_the_structures_mesh": -1.47, "parting_O1–H2_Å": 3.19, "bonded": "O to 2 Si; H to 1 Si"}}, "at_the_top": {"bonds_to_the_slab_Å": {"O1–Si(s)": [1.76, 1.87], "H2–Si(s)": [1.83]}, "bader_charge_e": -1.26, "bader_charges_e": {"O1": -1.46, "H2": 0.2}, "work_function_eV": {"clean": 4.63, "with_it": 4.6}, "largest_move_of_a_slab_atom_Å": 0.54, "wavenumbers_cm-1": "1468i 247 358 523 839 1133", "structure_Å": "O1 0.00 0.00 0.82; H2 -0.56 1.13 1.02; Si(s) -1.10 -0.65 -0.38; Si(s) 1.44 -0.88 0.02; Si(s) -1.71 2.21 0.10"}}, "doubts": ["Some of these results are doubtful; see the notes after them."], "notes_on_the_results": {"doubts": ["O* moves distant atoms of the slab by up to 0.49 Å, so its energy may include a change of the face itself.", "The top moves distant atoms of the slab by up to 0.44 Å, so its energy may include a change of the face itself."]}, "run_times": ["a search for a fragment's poses with the learned potential PET-MAD (86 atoms): 155 s on 16 vCPUs (AMD EPYC).", "a search for a step's saddles with the learned potential PET-MAD (86 atoms): 654 s on 16 vCPUs (AMD EPYC).", "rev-vdW-DF2 search for a saddle and its ends in our DFT code, with the learned potential PET-MAD choosing the steps (86 atoms): 545 s on 16 vCPUs (AMD EPYC).", "rev-vdW-DF2 relaxation of a slab in our DFT code (84 atoms): 26 s on 16 vCPUs (AMD EPYC).", "rev-vdW-DF2 single point on a slab in our DFT code, with a search for lower electronic states, 3 runs (84 to 86 atoms): 16 to 283 s each on 16 vCPUs (AMD EPYC).", "r²SCAN+rVV10 single point on a slab in our DFT code, with a search for lower electronic states, 2 runs (84 to 86 atoms): 82 to 130 s each on 16 vCPUs (AMD EPYC).", "optB88-vdW single point on a slab in our DFT code, with a search for lower electronic states, 2 runs (84 to 86 atoms): 29 to 51 s each on 16 vCPUs (AMD EPYC).", "RPBE single point on a slab in our DFT code, with a search for lower electronic states, 2 runs (84 to 86 atoms): 19 to 44 s each on 16 vCPUs (AMD EPYC).", "searches for saddles and their ends with a learned potential, and not DFT (86 atoms): 22 s on one shared H100.", "rev-vdW-DF2 force constants of an adsorbate by finite differences in our DFT code (86 atoms): 186 s on 16 vCPUs (AMD EPYC)."]}